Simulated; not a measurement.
{"title": "Oxidant's insertion, on hydroxylated α-Al₂O₃(0001), with 15.3 bridging OH per nm²: first AlMe₂(OiPr) monomer binds at O–H and loses Me as CH₄; and in this step N₂O puts one oxygen into the grafted atom's bond to Me", "sort": "oxidant's insertion", "process": "Steps of this sort occur in a co-reactant's half-cycle of atomic layer deposition. These molecules and this surface are one of many combinations that were calculated for comparison, and need not be a working process.", "equation": "O–AlMe(OiPr)* + N₂O → O–Al(OMe)(OiPr)* + N₂", "notation": "A star marks what is bound to the surface. The atoms before a grafted atom count the surface's hydrogens that its ligands have taken, and it may be bonded to more. Me is methyl and OiPr is isopropoxo.", "surface": "hydroxylated α-Al₂O₃(0001), with 15.3 bridging OH per nm², carrying the product of O–H* + AlMe₂(OiPr) → O–AlMe(OiPr)* + CH₄. Its Al atom is bonded to one O and one OH of the face's own", "molecules": ["AlMe₂(OiPr), isopropoxodimethylaluminium (DMAI)", "N₂O, nitrous oxide"], "series": [{"series": "on several surfaces: first AlMe₂(OiPr) monomer binds at X–H and loses Me as CH₄; and in this step N₂O puts one oxygen into the grafted atom's bond to Me", "what_changes": "the surface", "here": "hydroxylated α-Al₂O₃(0001), with 15.3 bridging OH per nm²"}, {"series": "on hydroxylated α-Al₂O₃(0001), with 15.3 bridging OH per nm²: first a precursor of Al binds at O–H and loses Me as CH₄; and in this step N₂O puts one oxygen into the grafted atom's bond to Me", "what_changes": "the rest of the precursor", "here": "AlMe₂(OiPr) monomer"}, {"series": "on hydroxylated α-Al₂O₃(0001), with 15.3 bridging OH per nm²: first AlMe₂(OiPr) monomer binds at O–H and loses Me as CH₄; and in this step a molecule puts one oxygen into the grafted atom's bond to Me", "what_changes": "the molecule", "here": "N₂O"}], "method": {"slab": "The slab was cut from the bulk crystal, with 4 Al–O₃–Al layers, of which the lowest is held. Each outer Al was replaced by three H. Its back is bare and relaxed. The cell has r²SCAN+rVV10's own lattice constants. For this record DFT relaxed all but the 35 held atoms of the slab's 169 (Al₅₀C₄H₃₀O₈₅), in a periodic cell of 12.58 by 12.58 Å at 120° (1.37 nm²) that is 25 Å high. Any DFT that went into making the slab beforehand, as for its lattice constants, was done in our DFT code, another plane-wave PAW code.", "dft": "Plane-wave PAW DFT in VASP 6.6.1, with a cutoff of 500 eV, the Γ point alone, Gaussian smearing of 0.01 eV and a dipole correction. Each gas is one molecule in a box, at the same cutoff. The PAW datasets are VASP's Al, C_GW_new, H_GW, N_GW_new and O_GW_new, whose projectors are applied in real space on slabs. Structures were converged on r²SCAN+rVV10's own forces, to 0.03 eV/Å unless a doubt says otherwise, by our optimiser, in which a learned potential only chooses the next point. Each energy is then a single point from a fresh start, with its total moment held at a whole number. Where a closed shell on a slab had orbitals that polarise easily, or a narrow gap, a start with opposed moments was tried too, and a triplet if that won, if the gap was narrow or, in r²SCAN+rVV10, if one atom had filled and empty levels close together. A molecule with a small gap was tried at other total moments. Other methods began from r²SCAN+rVV10's moments, and on a slab kept an open shell's total. The lowest state is given, and that search can miss a lower one. The values in HSE06-D3(BJ), rev-vdW-DF2 and RPBE are such single points on r²SCAN+rVV10's structures, and not those methods' own minima or saddles. RPBE has no dispersion term, so can put a state that dispersion binds, as it does a large adsorbed molecule, far too high. The values on a finer k-mesh are single points on the same structures. Short launches in RPBE start each run, seed its spins, and print the charges of r²SCAN+rVV10's orbitals, which they then hold still. Their energies and forces, of which VASP can warn, aren't used.", "search": "Paths were searched with the potential PET-MAD (PET-MAD-S 1.6, learned from r²SCAN without spin), with D3(BJ) added. From 1 choice of reacting atoms it relaxed 224 poses with the bonds half made, tried to climb from 32 of them to saddles, and drove the bonds from 20 other starts, and found 16 paths, repeats included. A second learned potential made 139 further searches for saddles and relaxed 200 poses of the adsorbed gas. The path that is given began as the second potential's proposal. 6 of the lowest paths were then tried in DFT. The record gives one that runs downhill from the gas if there is one, and otherwise the lowest, preferring those without side reactions. Each saddle has a negative curvature in DFT, and was followed down on both sides. A lower path, or another reaction altogether, may exist. Any barrier between the gas and the path's start wasn't searched for in DFT.", "zero_point_terms": "They are harmonic, from the vibrations of 14 atoms at and around the reacting bonds, with all the others held. Each is for r²SCAN+rVV10's own states, and needn't suit a method whose value is between others. DFT's are from central differences of 0.03 Å, which soften the turning of an X–H, so that a free H₂'s or HF's reads up to about 200i cm⁻¹. "}, "known_errors": ["This sort of step hasn't been checked against measurements. Where 17 of our saddles' energies from the gas were set against experiments, mostly for small molecules on silicon and metals, r²SCAN+rVV10 was off by 0.38 eV on average (70% of their mean size), and too low in 16. On the same structures the error was 0.30 eV (55%) in rev-vdW-DF2, 0.28 eV (51%) in RPBE. These checks, and any counts of repeated searches, are from calculations in our DFT code, another code. On our DFT code's structures for 81 cases, VASP's barriers and energies differed from that code's by a mean 0.016 eV in r²SCAN+rVV10 (1.4% of their mean size), by 0.009 eV or less in HSE06-D3(BJ) and RPBE (under 1%), and by 0.031 eV in rev-vdW-DF2 (3%). In the 38 quickest of 64 cases that were repeated whole, r²SCAN+rVV10's values differed by a median 0.013 eV (1%). But three of those searches ended with another path or site, and had values up to fourfold, or 1.5 eV, apart.", "In 97 random steps of this kind, searched with one potential, a second search with twice the tries found a path more than 0.1 eV lower, or one with no barrier, in 16, where barriers averaged 0.9 eV. Three slower ones hadn't ended, and neither search can find a mechanism that wasn't among its routes.", "In our DFT code, a finer k-mesh moved barriers and reaction energies by under 0.01 eV on average (under 1%), and by 0.17 eV at most.", "Energies are electronic ones, extrapolated to no smearing, with no zero-point, thermal or entropy terms and no spin–orbit coupling. They hold for this slab and coverage, and the slab's size wasn't varied for this case."], "reacting_bonds": {"site_and_mechanism": "with the oxygen entering the bond", "bonds_to_form": ["Al154–O172", "C155–O172"], "bonds_to_break": ["Al154–C155", "O172–N171"]}, "outcome": "One saddle was found on the path.", "values": [{"quantity": "barrier", "definition": "The energy of the saddle less that of the path's start.", "eV": {"r²SCAN+rVV10": 1.42, "HSE06-D3(BJ)": 1.85, "rev-vdW-DF2": 1.32, "RPBE": 1.67, "r²SCAN+rVV10 on a finer k-mesh": 1.42}, "agreement": "The slab's 3 methods with dispersion span 0.53 eV, or 37% of r²SCAN+rVV10's value.", "zero_point_term_to_add_eV": {"r²SCAN+rVV10": -0.06}}, {"quantity": "saddle's energy from the gas", "definition": "The energy of the saddle less that of the reactants apart. It's negative where the saddle lies below the gas's level.", "eV": {"r²SCAN+rVV10": 1.03, "HSE06-D3(BJ)": 1.47, "rev-vdW-DF2": 0.98, "RPBE": 1.77, "r²SCAN+rVV10 on a finer k-mesh": 1.03}, "agreement": "The slab's 3 methods with dispersion agree on the sign, and span 0.49 eV, or 48% of r²SCAN+rVV10's value. RPBE, without dispersion, has the same sign as r²SCAN+rVV10.", "zero_point_term_to_add_eV": {"r²SCAN+rVV10": -0.04}}, {"quantity": "reverse barrier", "definition": "The energy of the saddle less that of the path's end.", "eV": {"r²SCAN+rVV10": 4.49, "HSE06-D3(BJ)": 4.98, "rev-vdW-DF2": 4.21, "RPBE": 4.44, "r²SCAN+rVV10 on a finer k-mesh": 4.49}, "agreement": "The slab's 3 methods with dispersion span 0.77 eV, or 17% of r²SCAN+rVV10's value.", "zero_point_term_to_add_eV": {"r²SCAN+rVV10": -0.09}}, {"quantity": "largest rise", "definition": "Each method's own largest rise from one state to a later one, between the reactants and the products, among the states that it calculated. In r²SCAN+rVV10 it's from the path's start to the saddle.", "eV": {"r²SCAN+rVV10": 1.42, "HSE06-D3(BJ)": 1.85, "rev-vdW-DF2": 1.32, "RPBE": 1.77, "r²SCAN+rVV10 on a finer k-mesh": 1.42}, "agreement": "The slab's 3 methods with dispersion span 0.53 eV, or 37% of r²SCAN+rVV10's value.", "zero_point_term_to_add_eV": {"r²SCAN+rVV10": -0.06}}, {"quantity": "adsorption energy", "definition": "The energy of the path's start less that of the reactants apart. It's negative where the gas binds, before it reacts. Only places near the reacting sites were searched.", "eV": {"r²SCAN+rVV10": -0.39, "HSE06-D3(BJ)": -0.38, "rev-vdW-DF2": -0.34, "RPBE": 0.1, "r²SCAN+rVV10 on a finer k-mesh": -0.39}, "agreement": "The slab's 3 methods with dispersion agree on the sign, and span 0.05 eV, or 13% of r²SCAN+rVV10's value. RPBE, without dispersion, has the opposite sign to r²SCAN+rVV10.", "zero_point_term_to_add_eV": {"r²SCAN+rVV10": 0.01}}, {"quantity": "reaction energy", "definition": "The energy of the products apart less that of the reactants apart. It's negative where the step releases energy. The surface after was relaxed from this path's end, and may not be in its lowest form.", "eV": {"r²SCAN+rVV10": -3.24, "HSE06-D3(BJ)": -3.3, "rev-vdW-DF2": -3.05, "RPBE": -2.78, "r²SCAN+rVV10 on a finer k-mesh": -3.24}, "agreement": "The slab's 3 methods with dispersion agree on the sign, and span 0.25 eV, or 8% of r²SCAN+rVV10's value. RPBE, without dispersion, has the same sign as r²SCAN+rVV10.", "zero_point_term_to_add_eV": {"r²SCAN+rVV10": 0.02}}, {"quantity": "reaction energy before anything leaves", "definition": "The energy of the path's end less that of the reactants apart.", "eV": {"r²SCAN+rVV10": -3.45, "HSE06-D3(BJ)": -3.51, "rev-vdW-DF2": -3.23, "RPBE": -2.67, "r²SCAN+rVV10 on a finer k-mesh": -3.46}, "agreement": "The slab's 3 methods with dispersion agree on the sign, and span 0.28 eV, or 8% of r²SCAN+rVV10's value. RPBE, without dispersion, has the same sign as r²SCAN+rVV10.", "zero_point_term_to_add_eV": {"r²SCAN+rVV10": 0.04}}, {"quantity": "desorption energy of what leaves", "definition": "The energy of the products apart less that of the path's end. It includes the surface's relaxation afterwards, and no barrier to it was searched for.", "eV": {"r²SCAN+rVV10": 0.21, "HSE06-D3(BJ)": 0.21, "rev-vdW-DF2": 0.19, "RPBE": -0.11, "r²SCAN+rVV10 on a finer k-mesh": 0.21}, "agreement": "The slab's 3 methods with dispersion agree on the sign, and span 0.02 eV, or 10% of r²SCAN+rVV10's value. RPBE, without dispersion, has the opposite sign to r²SCAN+rVV10.", "zero_point_term_to_add_eV": {"r²SCAN+rVV10": -0.02}}], "rate_constants": {"about": "log₁₀ of rates in s⁻¹ over one saddle at one site, by harmonic transition-state theory. Each takes its method's energies, and r²SCAN+rVV10's quantum vibrations of the atoms that the zero-point terms cover, with those under 50 cm⁻¹ raised to that. The spread is that of the methods with dispersion. It isn't the whole error, since tunnelling, other paths, anharmonic motion and the other atoms' entropy are left out. None is given where a barrier is too low for the theory, or from a molecule that the method binds by under 3kT. They haven't been checked against measurements, and aren't rates of growth or etching.", "tables": [{"of": "From the gas over the saddle. It's for a free site and an ideal gas at 1 Torr, and holds while adsorbed molecules mostly desorb again. None is given where they would mostly fill the site.", "rates": [{"celsius": 100, "log10_per_second": {"r²SCAN+rVV10": -11.6, "HSE06-D3(BJ)": -17.6, "rev-vdW-DF2": -10.9, "RPBE": -21.6}, "spread_in_decades": 6.7}, {"celsius": 200, "log10_per_second": {"r²SCAN+rVV10": -8.7, "HSE06-D3(BJ)": -13.4, "rev-vdW-DF2": -8.1, "RPBE": -16.5}, "spread_in_decades": 5.3}, {"celsius": 300, "log10_per_second": {"r²SCAN+rVV10": -6.7, "HSE06-D3(BJ)": -10.6, "rev-vdW-DF2": -6.3, "RPBE": -13.2}, "spread_in_decades": 4.3}, {"celsius": 400, "log10_per_second": {"r²SCAN+rVV10": -5.3, "HSE06-D3(BJ)": -8.6, "rev-vdW-DF2": -4.9, "RPBE": -10.8}, "spread_in_decades": 3.7}]}, {"of": "From the path's start over the saddle. The molecule can desorb instead, so this doesn't rank gases by how readily they react.", "rates": [{"celsius": 100, "log10_per_second": {"r²SCAN+rVV10": -7.0, "HSE06-D3(BJ)": -12.8, "rev-vdW-DF2": -5.6, "RPBE": null}, "spread_in_decades": 7.2}, {"celsius": 200, "log10_per_second": {"r²SCAN+rVV10": -3.1, "HSE06-D3(BJ)": -7.7, "rev-vdW-DF2": -2.0, "RPBE": null}, "spread_in_decades": 5.7}, {"celsius": 300, "log10_per_second": {"r²SCAN+rVV10": -0.6, "HSE06-D3(BJ)": -4.3, "rev-vdW-DF2": 0.4, "RPBE": null}, "spread_in_decades": 4.7}, {"celsius": 400, "log10_per_second": {"r²SCAN+rVV10": 1.2, "HSE06-D3(BJ)": -2.0, "rev-vdW-DF2": 2.0, "RPBE": null}, "spread_in_decades": 4.0}]}, {"of": "Backwards from the path's end over the saddle. The molecule can desorb instead, so this doesn't rank gases by how readily they react.", "rates": [{"celsius": 100, "log10_per_second": {"r²SCAN+rVV10": -48.4, "HSE06-D3(BJ)": -55.1, "rev-vdW-DF2": -44.7, "RPBE": null}, "spread_in_decades": 10.4}, {"celsius": 200, "log10_per_second": {"r²SCAN+rVV10": -35.8, "HSE06-D3(BJ)": -41.1, "rev-vdW-DF2": -32.9, "RPBE": null}, "spread_in_decades": 8.2}, {"celsius": 300, "log10_per_second": {"r²SCAN+rVV10": -27.7, "HSE06-D3(BJ)": -32.0, "rev-vdW-DF2": -25.2, "RPBE": null}, "spread_in_decades": 6.8}, {"celsius": 400, "log10_per_second": {"r²SCAN+rVV10": -21.9, "HSE06-D3(BJ)": -25.6, "rev-vdW-DF2": null, "RPBE": null}}]}]}, "notes": ["A separate search over sites and conformers found no product of this equation alone that lies more than 0.05 eV below this path's.", "HSE06-D3(BJ)'s exact exchange is on VASP's coarser grid (PRECFOCK = Fast). "], "states": {"about": "All of these are r²SCAN+rVV10's, unless a key names another method. An atom's number is its place in the cell, and a bonded neighbour is any atom within about 1.3 times the sum of the covalent radii, which at a saddle can be a mere contact. Energies count from the surface before the step, with any arriving gas far away. An imaginary wavenumber is from DFT's curvature along a direction that the optimiser's model gave, so its size is roughly a lower limit. Stiff vibrations are the harmonic ones above 1300 cm⁻¹, of the atoms around the reacting bonds alone. A slab's gap and edges are those of the whole thin slab at its k-points, surface states and underside included, so they aren't the material's own. Where a molecule has no bound empty level, its LUMO is a state of its box. The dipole is the whole cell's, and is positive where its positive end is on top. Bader's charges are from VASP's smooth valence density, in basins that critic2 found, and in tests lay up to 0.23 e from those of our DFT code (about 6% of Si's, and 10% of H's). ", "in_order": [{"state": "the surface before the step", "is": "a minimum", "lengths_Å": {"Al154–C155": 1.97}, "stiff_vibrations_per_cm": [1437, 1444, 2987, 3049, 3079, 3366, 3524], "bonded_neighbours_Å": {"Al154": "O121 1.77, O162 1.80, O114 1.90, O128 2.31, C155 1.97", "C155": "H156 1.09, H158 1.10, H157 1.10, Al154 1.97"}, "bader_charges_e": {"Al154": 2.43, "C155": -0.63}, "gap_eV": {"r²SCAN+rVV10": 4.86, "HSE06-D3(BJ)": 5.5}, "band_edges_from_the_vacuum_eV": {"r²SCAN+rVV10": {"highest_filled": -5.76, "lowest_empty": -0.89}, "HSE06-D3(BJ)": {"highest_filled": -6.43, "lowest_empty": -0.92}}, "dipole_e_Å": 0.48}, {"state": "the arriving gas", "is": "a molecule of N₂O", "lengths_Å": {"O172–N171": 1.18}, "stiff_vibrations_per_cm": [1355, 2382], "bonded_neighbours_Å": {"N171": "N170 1.13, O172 1.18", "O172": "N171 1.18"}, "bader_charges_e": {"N171": 0.11, "O172": -0.4}, "homo_lumo_gap_eV": {"r²SCAN+rVV10": 7.38, "HSE06-D3(BJ)": 8.59}}, {"state": "the path's start", "is": "a minimum", "energy_eV": -0.39, "lengths_Å": {"Al154–O172": 4.27, "C155–O172": 3.75, "Al154–C155": 1.97, "O172–N171": 1.18}, "bonded_neighbours_Å": {"Al154": "O121 1.77, O162 1.80, O114 1.91, O128 2.30, C155 1.97", "C155": "H156 1.10, H158 1.10, H157 1.10, Al154 1.97", "N171": "N170 1.13, O172 1.18", "O172": "N171 1.18"}, "bader_charges_e": {"Al154": 2.43, "C155": -0.58, "N171": 0.14, "O172": -0.42, "sum over the atoms from the gas": -0.01}, "gap_eV": {"r²SCAN+rVV10": 4.3, "HSE06-D3(BJ)": 5.47}, "dipole_e_Å": 0.48}, {"state": "the saddle", "is": "a saddle", "energy_eV": 1.03, "lengths_Å": {"Al154–O172": 1.89, "C155–O172": 2.25, "Al154–C155": 2.17, "O172–N171": 1.46}, "angles_deg": {"C155–Al154–O172": 67, "N171–O172–Al154": 112, "Al154–C155–O172": 51, "N171–O172–C155": 159}, "imaginary_wavenumber_per_cm": 688, "stiff_vibrations_per_cm": [1402, 1445, 2134, 3000, 3144, 3200, 3422, 3475], "bonded_neighbours_Å": {"Al154": "O121 1.78, O162 1.81, O172 1.89, O114 1.94, O128 2.10, C155 2.17", "C155": "H156 1.08, H158 1.09, H157 1.10, Al154 2.17", "N171": "N170 1.13, O172 1.46", "O172": "N171 1.46, Al154 1.89"}, "bader_charges_e": {"Al154": 2.48, "C155": -0.41, "N171": 0.04, "O172": -0.63}, "gap_eV": {"r²SCAN+rVV10": 2.23, "HSE06-D3(BJ)": 2.9}, "dipole_e_Å": 0.45}, {"state": "the path's end", "is": "a minimum", "energy_eV": -3.45, "lengths_Å": {"Al154–O172": 1.73, "C155–O172": 1.39, "Al154–C155": 2.88, "O172–N171": 3.19}, "bonded_neighbours_Å": {"Al154": "O172 1.73, O121 1.76, O162 1.79, O114 1.89, O128 2.21", "C155": "H156 1.10, H157 1.10, H158 1.10, O172 1.39", "N171": "N170 1.10", "O172": "C155 1.39, Al154 1.73"}, "bader_charges_e": {"Al154": 2.49, "C155": 0.59, "N171": 0.01, "O172": -1.38}, "gap_eV": {"r²SCAN+rVV10": 4.2, "HSE06-D3(BJ)": 5.61}, "dipole_e_Å": 0.36}, {"state": "the surface after the step", "is": "a minimum", "lengths_Å": {"Al154–O172": 1.72, "C155–O172": 1.39, "Al154–C155": 2.88}, "stiff_vibrations_per_cm": [1471, 1483, 1487, 2906, 2952, 3011, 3357, 3501], "bonded_neighbours_Å": {"Al154": "O172 1.72, O121 1.76, O162 1.78, O114 1.89, O128 2.24", "C155": "H156 1.10, H157 1.10, H158 1.11, O172 1.39", "O172": "C155 1.39, Al154 1.72"}, "bader_charges_e": {"Al154": 2.49, "C155": 0.66, "O172": -1.38}, "gap_eV": {"r²SCAN+rVV10": 4.85, "HSE06-D3(BJ)": 5.65}, "band_edges_from_the_vacuum_eV": {"r²SCAN+rVV10": {"highest_filled": -5.82, "lowest_empty": -0.97}, "HSE06-D3(BJ)": {"highest_filled": -6.61, "lowest_empty": -0.97}}, "dipole_e_Å": 0.37}, {"state": "the leaving gas", "is": "a molecule of N₂", "stiff_vibrations_per_cm": [2480], "bonded_neighbours_Å": {"N171": "N170 1.10"}, "bader_charges_e": {"N171": 0.0}, "homo_lumo_gap_eV": {"r²SCAN+rVV10": 9.08, "HSE06-D3(BJ)": 10.75}}]}, "structures": {"about": "Positions in Å of the reacting groups and the atoms that hold them, with the vacuum along +z. The slab is periodic in its plane, so two bonded atoms may be printed a cell apart. The minima and saddles are r²SCAN+rVV10's.", "the path's start": "O114 1.56 6.73 12.73; O121 0.66 4.35 12.60; O128 3.12 4.72 12.57; Al154 1.36 5.27 13.94; C155 2.58 4.67 15.37; H156 2.16 4.64 16.38; H157 3.49 5.28 15.41; H158 2.93 3.65 15.14; O162 -0.08 5.93 14.78; N170 -0.89 2.44 15.47; N171 0.07 1.86 15.40; O172 1.07 1.24 15.33", "the saddle": "O114 1.56 6.70 12.67; O121 0.68 4.34 12.57; O128 3.10 4.72 12.62; Al154 1.50 5.20 13.90; C155 3.02 5.86 15.30; H156 2.83 5.82 16.37; H157 2.87 6.88 14.92; H158 3.99 5.47 15.04; O162 0.03 5.79 14.76; N170 -0.16 2.74 15.45; N171 0.94 2.86 15.30; O172 1.99 3.87 15.16", "the path's end": "O114 1.56 6.73 12.71; O121 0.67 4.34 12.59; O128 3.10 4.73 12.59; Al154 1.40 5.27 13.90; C155 3.61 4.30 15.46; H156 3.85 4.26 16.53; H157 4.44 4.81 14.95; H158 3.60 3.25 15.10; O162 -0.05 5.87 14.75; N170 -0.31 2.60 15.46; N171 0.70 2.26 15.71; O172 2.39 4.93 15.27"}, "run_times": ["search for the lowest product with the learned potential PET-MAD and D3(BJ), 2 runs (172 to 174 atoms): 706 to 780 s each on 16 vCPUs (AMD EPYC).", "first guesses at the step's saddles with the learned potential PET-MAD and D3(BJ), 2 runs (172 to 174 atoms): 756 to 809 s each on 16 vCPUs (AMD EPYC).", "relaxations with a learned potential, and not DFT, 3 runs (169 to 172 atoms): 44 to 77 s each on one shared H100.", "checks of the proposed structures with the learned potential PET-MAD and D3(BJ), 3 runs (172 to 174 atoms): 53 to 253 s each on 8 vCPUs (AMD EPYC, Intel Xeon).", "r²SCAN+rVV10 relaxation in VASP, with the learned potential PET-MAD choosing the steps, 16 runs (154 to 172 atoms): 368 to 1,592 s each on 32 vCPUs (AMD EPYC, Intel Xeon).", "r²SCAN+rVV10 single point in VASP, after a rough start in RPBE, 24 runs (154 to 172 atoms): 304 to 2,024 s each on 32 vCPUs (AMD EPYC, Intel Xeon).", "r²SCAN+rVV10 relaxation of a molecule in VASP, with the learned potential PET-MAD choosing the steps, 3 runs (2 to 20 atoms): 86 to 2,907 s each on 8 vCPUs (AMD EPYC).", "r²SCAN+rVV10 single point of a molecule in VASP, after a rough start in RPBE, 5 runs (2 to 20 atoms): 31 to 180 s each on 8 vCPUs (AMD EPYC).", "search for the step's paths with the learned potential PET-MAD and D3(BJ) (172 atoms): 7,720 s on 16 vCPUs (AMD EPYC).", "searches for saddles and their ends with a learned potential, and not DFT, 3 runs (172 atoms): 29 to 265 s each on one shared H100.", "turning groups about their bonds, with no energies: 4 s on 4 vCPUs (AMD EPYC).", "r²SCAN+rVV10 search for saddles and their ends in VASP, with the learned potential PET-MAD choosing the steps (172 atoms): 10,885 s on 32 vCPUs (AMD EPYC).", "rev-vdW-DF2 single point of a molecule in VASP, after a rough start in RPBE, 2 runs (2 to 3 atoms): 27 to 33 s each on 8 vCPUs (AMD EPYC, Intel Xeon).", "RPBE single point of a molecule in VASP, after a rough start in RPBE, 2 runs (2 to 3 atoms): 13 to 21 s each on 8 vCPUs (AMD EPYC, Intel Xeon).", "HSE06-D3(BJ) single point of a molecule in VASP, after a rough start in RPBE, 2 runs (2 to 3 atoms): 22 to 31 s each on 8 vCPUs (AMD EPYC).", "rev-vdW-DF2 single point in VASP, after a rough start in RPBE, 5 runs (169 to 172 atoms): 282 to 795 s each on 16 vCPUs (AMD EPYC, Intel Xeon).", "RPBE single point in VASP, after a rough start in RPBE, 5 runs (169 to 172 atoms): 250 to 1,248 s each on 16 vCPUs (AMD EPYC, Intel Xeon).", "HSE06-D3(BJ) single point in VASP, after a rough start in RPBE, 5 runs (169 to 172 atoms): 846 to 6,256 s each on 32 vCPUs (AMD EPYC, Intel Xeon).", "r²SCAN+rVV10 force constants by finite differences in VASP, 5 runs (169 to 172 atoms): 6,317 to 11,782 s each on 32 vCPUs (AMD EPYC, Intel Xeon).", "r²SCAN+rVV10 force constants by finite differences in VASP, 2 runs (2 to 3 atoms): 376 to 437 s each on 8 vCPUs (AMD EPYC, Intel Xeon)."]}